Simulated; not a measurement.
{"formula": "Sr2Ca2Bi2O", "space_group": "I4/mmm", "property": "Seebeck coefficient against doping and temperature", "of": {"carriers": "electrons"}, "method": {"name": "Boltzmann equation at a constant relaxation time, on HSE06's bands with spin–orbit coupling, as our own script fitted them to its levels and r²SCAN's", "program": "The DFT code and BoltzTraP2 26.3.1", "known_error": "In our tests on 16 doped crystals with gaps under 1 eV in r²SCAN, it missed 66 measured coefficients by 20 μV/K in the median, and nine in ten by under 70. Our checks add no k-points between the lines that a note describes, so a value can occasionally be off by several times what they show, above all where many bands cross near an edge, as in a supercell."}, "notes": ["Each mass is that of one parabolic band with as many electrons and the same conductivity or Seebeck coefficient. Those are of the electrons alone, and count the undoped crystal's own among them.", "The values without an axis are for grains of all orientations side by side.", "While one sign of carrier conducts, the coefficient depends on how the relaxation time changes with energy, and not on its length. The second set of values has scattering in proportion to the density of states, which in doped crystals missed measurements by more, nearly always falling short, and sometimes had the wrong sign.", "Doping only moves the Fermi level in the static crystal's bands, which is crude at 10²¹ per cm³. Phonon drag and polarons are left out, and whether the crystal can be so doped or so heated isn't calculated.", "The remaining notes are on the crystal's structure and ground state.", "Without spin–orbit coupling, the gap in r²SCAN+rVV10 of a compound of Pb, Bi or Po can be far wider than the real one, as it is in PbTe and Bi₂Te₃.", "With spin–orbit coupling a gap in r²SCAN+rVV10 is usually too narrow, so it needn't be nearer the real one than the gap without."], "caution": "Some of these results are doubtful; see the notes after them.", "structure": {"cell": {"a": 4.817, "c": 17.079}, "sites": [["Sr", "4e", 0, 0, 0.1641], ["Ca", "4c", 0, 0.5, 0], ["Bi", "4e", 0, 0, 0.3653], ["O", "2a", 0, 0, 0]], "relaxed_in": "r²SCAN+rVV10", "starting_structure": "a calculated one, made by putting other elements into a structure from the Materials Project or the Crystallography Open Database and relaxing it with the learned potential PET-OMat"}, "values": {"net_doping_per_cm3": [1e+18, 1e+19, 1e+20, 1e+21], "seebeck_coefficient_microvolt_per_K": {"300 K": [-322, -143, -41, null], "600 K": [-416, -225, -81, null], "900 K": [-425, -282, -122, null]}, "seebeck_coefficient_with_scattering_by_density_of_states_microvolt_per_K": {"300 K": [-273, -99, -11, null], "600 K": [-357, -168, -29, null], "900 K": [-383, -215, -51, null]}, "seebeck_coefficient_by_axis_microvolt_per_K": {"a": {"300 K": [-322, -143, -40, null], "600 K": [-415, -224, -81, null], "900 K": [-426, -282, -123, null]}, "c": {"300 K": [-327, -149, -45, null], "600 K": [-424, -233, -80, null], "900 K": [-419, -285, -116, null]}}, "conductivity_over_relaxation_time_1e18_per_ohm_m_s": {"300 K": [0.13, 1.2, 9.2, null], "600 K": [0.12, 1.1, 8.7, null], "900 K": [0.11, 0.99, 8.0, null]}, "conductivity_over_relaxation_time_by_axis_1e18_per_ohm_m_s": {"a": {"300 K": [0.18, 1.7, 13, null], "600 K": [0.16, 1.5, 12, null], "900 K": [0.15, 1.4, 11, null]}, "c": {"300 K": [0.029, 0.28, 2.4, null], "600 K": [0.027, 0.27, 2.3, null], "900 K": [0.027, 0.24, 2.0, null]}}, "undoped_seebeck_coefficient_microvolt_per_K": {"600 K": -43, "900 K": -24}, "undoped_seebeck_coefficient_with_scattering_by_density_of_states_microvolt_per_K": {"600 K": -247, "900 K": -192}, "undoped_seebeck_coefficient_by_axis_microvolt_per_K": {"a": {"600 K": -43, "900 K": -30}, "c": {"600 K": -41, "900 K": 50}}, "undoped_conductivity_over_relaxation_time_1e18_per_ohm_m_s": {"600 K": 0.002, "900 K": 0.042}, "undoped_conductivity_over_relaxation_time_by_axis_1e18_per_ohm_m_s": {"a": {"600 K": 0.0028, "900 K": 0.058}, "c": {"600 K": 0.00045, "900 K": 0.011}}, "undoped_carriers_of_each_sign_per_cm3": {"600 K": 9300000000000000.0, "900 K": 2.2e+17}, "fermi_level_above_the_conduction_band_bottom_eV": {"300 K": [-0.03, 0.05, 0.24, null], "600 K": [-0.12, 0.01, 0.23, null], "900 K": [-0.24, -0.05, 0.2, null]}, "conductivity_mass_in_electron_masses": {"300 K": [0.21, 0.23, 0.31, null], "600 K": [0.24, 0.25, 0.32, null], "900 K": [0.28, 0.29, 0.35, null]}, "seebeck_mass_in_electron_masses": {"300 K": [0.26, 0.27, 0.29, null], "600 K": [0.27, 0.28, 0.3, null], "900 K": [0.29, 0.29, 0.33, null]}, "highest_power_factor_over_relaxation_time_1e10_W_per_m_K2_s": {"300 K": 2.6, "600 K": 6.7, "900 K": 18}, "doping_at_that_power_factor_per_cm3": {"300 K": 1e+19, "600 K": 3e+19, "900 K": 5e+20}, "seebeck_coefficient_at_that_power_factor_microvolt_per_K": {"300 K": -138, "600 K": -143, "900 K": -82}, "with_a_coefficient_of_at_least_100_microvolt_per_K": {"highest_power_factor_over_relaxation_time_1e10_W_per_m_K2_s": {"900 K": 12}, "doping_at_that_power_factor_per_cm3": {"900 K": 9e+19}, "seebeck_coefficient_at_that_power_factor_microvolt_per_K": {"900 K": -130}}, "gap_of_these_bands_eV": 0.75}, "ground_state": {"method": "r²SCAN+rVV10", "program": "dft", "energy_above_hull_meV_per_atom": 0, "magnetic_order": "none"}, "notes_on_the_results": {"notes": ["The bands are r²SCAN's, corrected by a fit to HSE06's own levels at 51 k-points. Near the edges the fit misses a point that is left out of it by about 8 meV, on average.", "The bands have a gap of 0.75 eV, against a gap of 0.61 eV in r²SCAN with spin–orbit coupling. HSE06 was made self-consistent on a thin k-mesh, which can widen a narrow gap by about 0.05 eV.", "Within 0.3 eV of their bottom, the conduction bands have minima at the zone-boundary point k = (0, 0, 1) (one valley). Here k is in the reciprocal axes of the conventional cell. Valleys with a barrier of under 15 meV between them count as one. Where two bands cross, the interpolation can make the crossing look like a valley.", "The sums count the calculated bands' states within 1.2 eV of the band edges, with BoltzTraP2's limit on the Fermi function's argument (fd._FD_XMAX) set to 60. For the second set, our script finds the mean squared velocity at each energy in bins of 0.005 meV, on up to eight randomly shifted k-meshes.", "BoltzTraP2 interpolated the bands from 232 k-points that symmetry leaves distinct, and misses further points near the edges by about 1 meV. The crystal's lattice planes lie up to 8.5 Å apart, so each k-point near a band edge was put on a line of 12 across the zone, at right angles to those planes. As a check, the sums were repeated with lines of half as many, and with a Fourier series that is smoother from one line to the next, each time with other random shifts. That changes the given tables of Seebeck coefficients and conductivities by 5% or less, with a coefficient's size taken as at least 86 μV/K and at most 500.", "The undoped crystal's own electrons and holes change the coefficient by 10 μV/K or more up to 10¹⁸ per cm³ at 900 K, and the second set's often at heavier doping and lower temperature too. Those values hang on the gap, and on giving electrons and holes the same relaxation time.", "The undoped values hang on the gap, and the coefficient above all on the assumption that electrons and holes have the same relaxation time. At 600 K they hold only for a perfect crystal, since a real one's defects can outnumber so few carriers. At 300 K so few carriers cross the gap that they aren't given.", "A null Seebeck coefficient at one doping is where the Fermi level would lie over 0.5 eV beyond the gap, which wasn't calculated.", "The highest power factor is sought among the dopings of 10¹⁷ to 10²¹ per cm³ that give the coefficient the carriers' own sign, and leave the Fermi level within 0.5 eV of the gap. At 900 K it is still rising at one of those limits. At 900 K its coefficient is under 100 μV/K in size, so the carriers' own conduction of heat would leave a poor thermoelectric."]}, "run_times": {"this_property": ["r²SCAN single point, 2 runs (7 atoms): 5 s (75 k-points) and 7 s (243 k-points) on 4 vCPUs (AMD EPYC).", "r²SCAN single point with band energies, 2 runs (7 atoms, 75 k-points): 5 s (bands at 6 k-points) and 10 s (bands at 39 k-points) on 4 vCPUs (AMD EPYC).", "r²SCAN+SOC single point with band energies, 4 runs (7 atoms, 75 k-points): from 10 s (bands at 30 k-points) to 17 s (bands at 39 k-points) on 16 vCPUs (AMD EPYC), summing to 49 s.", "r²SCAN+SOC single point with band energies, 3 runs (7 atoms, 75 k-points): from 15 s (bands at 6 k-points) to 17 s (bands at 8 k-points) on 4 vCPUs (AMD EPYC), summing to 48 s.", "Gaussian-process model of a hybrid's correction to the bands, 3 runs: 1 s each on 4 vCPUs (AMD EPYC), summing to 3 s.", "HSE06+SOC single point with band energies, 2 runs (7 atoms, 25 k-points, light settings): 51 s (bands at 20 k-points) and 77 s (bands at 25 k-points) on 16 vCPUs (AMD EPYC).", "r²SCAN+SOC single point with band energies (7 atoms, 75 k-points, bands at 116 k-points): 51 s on 16 vCPUs (Intel Xeon).", "BoltzTraP2, band interpolation and Boltzmann transport, 3 runs (7 atoms, 7 bands): from 13 s (232 irreducible k-points) to 19 s (200 irreducible k-points) on 4 vCPUs (AMD EPYC), summing to 51 s.", "BoltzTraP2, band interpolation and search for valleys (7 atoms, 7 bands, 122 irreducible k-points): 8 s on 4 vCPUs (AMD EPYC).", "Together these used 70 vCPU-minutes."]}}